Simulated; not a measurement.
{"formula": "YSc2In", "space_group": "P4/mmm", "property": "relaxed structure and formation energy", "method": {"name": "r²SCAN", "program": "dft", "known_error": "On alloys and other crystals with few anions or none in our tests, it missed measured formation enthalpies by 0.05 eV per atom and volumes by 1.5% on average. Its competing phases and elements may have used any of our builds. Put on one zero, their energies agreed within 0.13 meV per atom in nine of ten, but about one magnetic run in fifty ended in another state."}, "notes": ["A learned potential took the relaxation's first steps, and DFT finished it. No distortion of lower symmetry was looked for, except any that an order of spins or orbitals brings, so the crystal may be unstable against one.", "The hull is built from a list of measured and predicted phases of these elements, in the same method. Most of those were relaxed by a learned potential and then loosely by DFT, which in a few left the potential's cell as it was.", "In our tests the cohesive energies of 22 transition metals missed by 0.4 eV per atom on average, and a compound carries its elements' errors in proportion.", "The states at the Fermi level are averaged over about 0.1 eV.", "The formation energy is relative to hcp Y (ferromagnetic in r²SCAN, unlike the real metal; the moments lower that metal by about 40 meV per Y atom), hcp Sc (ferromagnetic in r²SCAN, unlike the real metal; the moments lower that metal by about 40 meV per Sc atom) and tetragonal In.", "Our list of phases has no other structure of this formula, so none was compared.", "r²SCAN can give a metal moments that are too large, or that the real one lacks, and can choose the wrong order."], "values": {"formation_energy_eV_per_atom": -0.336, "energy_above_hull_meV_per_atom": 42, "cohesive_energy_eV_per_atom": 3.98, "band_gap_eV": 0.0, "states_at_fermi_level_per_eV_per_atom": 0.81, "unenhanced_sommerfeld_coefficient_mJ_per_K2_per_mol_of_atoms": 1.92, "density_g_per_cm3": 4.84, "volume_Å3_per_atom": 25.18, "magnetic_order": "ferromagnetic", "kind_of_order_is_decided_in_this_method": true, "net_moment_μB_per_formula_unit": 1.84, "dimensions_of_bonding": 3, "is_polar": false, "nearest_neighbours_Å": {"Sc–Sc": 3.28, "Y–In": 3.28}, "neighbours": {"Y": "4 In at 3.28 Å and 8 Sc at 3.29 Å [cuboctahedron]", "Sc": "4 Sc at 3.28 Å, 4 Y at 3.29 Å and 4 In at 3.29 Å [cuboctahedron]", "In": "4 Y at 3.28 Å and 8 Sc at 3.29 Å [cuboctahedron]"}, "lowest_mixture_of_other_formulas": [{"formula": "Sc3In", "space_group": "P6_3/mmc", "share_of_atoms": 0.667, "formation_energy_eV_per_atom": -0.382, "structure_is_from": "the Materials Project"}, {"formula": "Y2In", "space_group": "P6_3/mmc", "share_of_atoms": 0.25, "formation_energy_eV_per_atom": -0.495, "structure_is_from": "the Materials Project"}, {"formula": "Y", "share_of_atoms": 0.083}], "energy_above_that_mixture_meV_per_atom": 42}, "structure": {"cell": {"a": 4.639, "c": 4.68}, "sites": [["Y", "1a", 0, 0, 0], ["Sc", "2e", 0, 0.5, 0.5], ["In", "1c", 0.5, 0.5, 0]], "relaxed_in": "r²SCAN", "before_relaxation": {"source": "a calculated one from the Alexandria database", "space_group": "P4/mmm", "cell": {"a": 4.64, "c": 4.645}, "sites": [["Y", "1a", 0, 0, 0], ["Sc", "2e", 0, 0.5, 0.5], ["In", "1c", 0.5, 0.5, 0]]}}, "run_times": {"relaxation_and_ground_state": ["The learned potential PET-MAD, first guess at the structure, which DFT may not use (4 atoms): 13 s on 4 vCPUs (AMD EPYC).", "r²SCAN single point, 10 runs: from 6 s (4 atoms, 432 k-points, light settings) to 49 s (8 atoms, 216 k-points, spin-polarised, light settings) on 4 vCPUs (AMD EPYC), summing to 3.5 min.", "r²SCAN single point, 2 runs (8 atoms, spin-polarised): 13 s (6×6×6 k-mesh, light settings) and 13 s (1,000 k-points) on 16 vCPUs (AMD EPYC).", "r²SCAN relaxation (4 atoms, 360 k-points, spin-polarised, 4 steps): 18 s on 4 vCPUs (AMD EPYC).", "r²SCAN relaxation, 9 runs (spin-polarised): from 11 s (8 atoms, 192 k-points, 5 steps) to 1.9 min (8 atoms, 1,000 k-points, 6 steps) on 16 vCPUs (AMD EPYC), summing to 5.6 min.", "r²SCAN single point with band energies (4 atoms, 2,000 k-points, bands at 209 k-points, spin-polarised): 13 s on 16 vCPUs (AMD EPYC).", "Together these used 1.9 vCPU-hours."]}}